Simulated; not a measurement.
{"formula": "Ga2Si2O7", "space_group": "P2_1/c", "property": "point defect", "of": {"defect": "interstitial H"}, "method": {"name": "r²SCAN supercell at one k-point, searched from several starting structures in PBEsol, corrected for its size, and set against HSE06's band edges", "program": "VASP 6.6.1, with our DFT code for the band edges and the permittivity, and pydefect 0.10.1 for the correction", "known_error": "Hydrogen's levels were 0.07 eV from measured ones on average in eight semiconductors, though in wide gaps it came out deep where a shallow state is also seen; formation energies were 0.5 eV off for Schottky and Frenkel pairs, nearly all in halides, and a like calculation of neutral oxygen vacancies was 0.8 eV off."}, "notes": ["Charges from +1 to −1 were calculated, in a supercell of 88 atoms whose images lie 9.9 Å apart. There, at one mean-value k-point, away from Γ, VASP relaxed eleven defect structures with PBEsol, and then, with r²SCAN, the best at each charge that the defect held. A relaxation stops, often at its first step in the second functional, once it is predicted to gain under 4 meV more in the first or 8 meV in the second, and that gain is counted. One that runs out of steps may have up to 50 meV left. The size correction (after Kumagai and Oba) uses a static permittivity of 6.6 to 10.4 by axis.", "Only its likeliest places were calculated, so a lower one may have been missed. Only the nearest neighbours are listed, so longer bonds may be left out. HSE06 often makes so wide a gap too narrow, by a few tenths of an eV or, in the widest, by over 2 eV, so levels may lie further from one edge or both than is given, and one just inside the true gap may be missed. The edges' error also passes into the formation energies of charged states, and of those with a shallow or localised carrier.", "The remaining notes are on the crystal's structure and ground state.", "The gap in r²SCAN is typically 20 to 30% too narrow, by our tests."], "caution": "The crystal's structure or ground state is in some doubt; see the notes after the results.", "structure": {"cell": {"a": 4.74, "b": 9.414, "c": 5.525, "beta": 102.31}, "sites": [["Ga", "4e", 0.3486, 0.1823, 0.6462], ["Si", "4e", 0.152, 0.6014, 0.3321], ["O", "2a", 0, 0, 0], ["O", "4e", 0.1029, 0.2091, 0.3102], ["O", "4e", 0.2991, 0.5085, 0.1506], ["O", "4e", 0.4044, 0.7018, 0.502]], "relaxed_in": "r²SCAN", "starting_structure": "a calculated one from the Alexandria database"}, "values": {"host_band_gap_eV": 5.83, "stable_charges": [1, -1], "transition_levels": [{"charges": "+1/-1", "above_valence_band_eV": 4.72, "below_conduction_band_eV": 1.11}], "formation_energy_with_fermi_level_at_valence_band_top_eV": {"+1": -2.38, "-1": 7.06}, "formation_energy_with_fermi_level_in_mid_gap_eV": 0.53, "growth_for_these_energies": {"favours_the_defect": "most", "chemical_potentials_from_elements_at_0_K_eV": {"H": -0.71}, "in_equilibrium_with": ["H₂ gas at 1000 K and 1 bar"]}}, "ground_state": {"method": "r²SCAN", "program": "our DFT code", "energy_above_hull_meV_per_atom": 32, "magnetic_order": "none"}, "notes_on_the_results": {"notes": ["Aligned by the mean electrostatic potential, HSE06's valence-band top lies 0.87 eV below r²SCAN's, and its conduction-band bottom 0.35 eV above r²SCAN's, whose gap is 4.61 eV with the supercell's settings. Unless it is said below, a deep level stays put while those edges move, so its depth changes by that edge's shift.", "The level (+1/−1) takes more than one electron at once (negative U), and there the charge 0 lies 0.28 eV higher with its electron self-trapped (and its self-interaction taken out).", "At a charge of +1, it has 2 O at 1.19 to 1.23 Å. At a charge of −1, it has 1 Ga at 1.54 Å.", "The following capture's numbers are only for information, and aren't settled, since one of its two states is never stable. At a charge of 0 the defect can capture a hole from the valence-band top, which frees 5.00 eV. The atoms then move, by 3.5 amu^½ Å in mass-weighted distance, and give 1.75 eV to phonons, so the emission peaks at 3.26 eV. Of that relaxation, 0.38 eV is the correction for the cell's size, mostly for the ions' polarisation beyond it. The motion and its forces are only those within the cell. By the forces that set off that motion, the phonons' mean energy is 73 meV, and so the Huang–Rhys factor is 24. That makes the band 0.84 eV wide at half its height in the cold, and 0.89 eV at 300 K. The two states' parabolas cross 1.5 eV up, which is the classical barrier to capture without light. Any error in HSE06's gap passes into these energies. This capture is at the level (+1/0), 5.00 eV above the valence-band top and 0.83 eV below the conduction-band bottom. That isn't among the levels above, since the state at a charge of 0 misses being stable by 0.28 eV where it comes nearest. In that state the electron traps itself. 52% of its orbital is on one Ga, with 28% in all on three O nearby. The Ga's 5 bonds to O, of 1.89 to 2.00 Å, lengthen by between 0.12 and 0.21 Å. The Ga moves 0.19 Å relative to those neighbours. Another bond of 1.23 Å, between one H and one O, lengthens by 0.23 Å.", "With the Fermi level at the valence-band top, the formation energy is 2.62 eV at a charge of 0. By these runs that charge is never stable.", "H₂ is taken as no richer than at 1000 K and 1 bar, and all else is at 0 K. Steam and hydrogen's other gaseous compounds are counted only as solids at 0 K, so in a crystal that hydrogen reduces easily the true formation energy is higher. With the Fermi level less than 2.38 eV above the valence-band top its energy is below zero, so it would form until it had pushed the Fermi level back.", "The remaining notes are on the crystal's structure and ground state.", "Learned potentials relaxed some other structures of this formula and put them higher, and DFT didn't calculate them, so one may still be lower."]}, "run_times": {"this_property": ["Our DFT code, r²SCAN single point (22 atoms, 40 k-points): 8 s on 4 vCPUs (Intel Xeon 6975P-C).", "Our DFT code, HSE06 single point with band energies (22 atoms, 24 k-points, bands at 3 k-points): 76 s on 16 vCPUs (AMD EPYC).", "Our DFT code, r²SCAN single point with band energies (22 atoms, 90 k-points, bands at 4 k-points): 5 s on 16 vCPUs (AMD EPYC).", "Our DFT code, r²SCAN DFPT Γ-point phonons, permittivity and Born charges with their ground state (22 atoms, 40 k-points, further k-points of its own for the field's response): 28 s on 16 vCPUs (AMD EPYC).", "pydefect, finite-size charge corrections, 15 runs: 2 to 3 s each on 4 vCPUs (AMD EPYC), summing to 39 s.", "Its runs, timed or not, include those on the perfect crystal, and any on an element, but not those behind its hull of competing phases."]}}